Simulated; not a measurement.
{"formula": "MnSn3Te4", "space_group": "Cmmm", "property": "orbital make-up of the electronic states", "method": {"name": "r²SCAN+rVV10, with Löwdin's projections of the states", "program": "our DFT code", "known_error": "In our tests on 61 crystals, our DFT code and VASP agreed within 0.05 eV on a centre and 1 point on a share nine times in ten, but another choice of orbitals often changes a share by 10 to 60% of itself, and typically moves a centre by 0.1 eV, or by 0.3 for an early metal's d and 0.7 for a metal's p."}, "notes": ["Our DFT code projects the states on free atoms' orbitals, made orthogonal by Löwdin's method, and our own script averages over energy, so counts and shares are approximate.", "A shell's centre is the mean energy of the middle 80% of its filled states, over all its element's atoms, and its marks are the means around their 10% and 90% points. Its count includes its share of the bonds, so a formally empty shell has one too.", "Energies are from the Fermi level, and states are counted down to −12 eV, or −17 for Sn 5s, Sn 5p, Te 5s and Te 5p. A shell may have gaps between its marks, so its centre is a mean and needn't be a level. Weight in a distant band can pull a mark far out, and the centre too.", "Densities of states are of both spins, and are converged to about 5%, except beside narrow peaks and in dips. Those at the Fermi level are averaged over about 0.1 eV, so beside a steep edge they take in its tail.", "The rest of the states lies in shells that aren't named, such as most elements' outer s, or in no orbital, as between the atoms. Most metals' empty p shells aren't projected on, so their neighbours' counts and shares take in part of that weight.", "These states are calculated without spin–orbit coupling, which would split Sn 5p and Te 5p.", "The remaining notes are on the crystal's structure and ground state.", "r²SCAN+rVV10 can give a metal moments that are too large, or that the real one lacks, and can choose the wrong order."], "caution": "The crystal's structure or ground state is in some doubt; see the notes after the results.", "structure": {"cell": {"a": 8.782, "b": 12.382, "c": 4.391}, "sites": [["Mn", "2a", 0, 0, 0], ["Sn", "2b", 0.5, 0, 0], ["Sn", "4f", 0.25, 0.25, 0.5], ["Te", "4h", 0.2315, 0, 0.5], ["Te", "4i", 0, 0.2392, 0]], "relaxed_in": "r²SCAN+rVV10", "starting_structure": "a calculated one from the Alexandria database"}, "values": {"filled_shells": {"Mn 3d": {"electrons_per_atom": 5.4, "centre_eV": -4.13, "lower_mark_eV": -4.8, "upper_mark_eV": -2.4}, "Sn 5s": {"electrons_per_atom": 1.9, "centre_eV": -6.63, "lower_mark_eV": -9.9, "upper_mark_eV": -1.4}, "Sn 5p": {"electrons_per_atom": 2.0, "centre_eV": null, "lower_mark_eV": null, "upper_mark_eV": -1.6}, "Te 5s": {"electrons_per_atom": 1.8, "centre_eV": -11.85, "lower_mark_eV": -12.7, "upper_mark_eV": -8.2}, "Te 5p": {"electrons_per_atom": 4.5, "centre_eV": -3.34, "lower_mark_eV": -6.4, "upper_mark_eV": -1.3}}, "states_at_the_fermi_level_per_eV_per_atom": 0.005, "mean_states_per_eV_per_atom_in_ranges_from_the_fermi_level": {"−1.5 to 0 eV": 0.31, "−0.3 to 0 eV": 0.017, "0 to 0.3 eV": 0.017, "0 to 1.5 eV": 0.69}, "shares_at_the_fermi_level_percent": {"Sn 5p": 46, "Te 5p": 10, "Mn 3d": 5, "Sn 5s": 4, "Te 5s": 3, "the rest": 31}, "states_at_the_fermi_level_per_eV_per_atom_of_its_element": {"Mn 3d": 0.002, "Sn 5s": 0.001, "Sn 5p": 0.007, "Te 5s": 0.0, "Te 5p": 0.001}}, "ground_state": {"method": "r²SCAN+rVV10", "program": "our DFT code", "energy_above_hull_meV_per_atom": 34, "magnetic_order": "antiferromagnetic"}, "notes_on_the_results": {"notes": ["Part of Sn 5p lies far down, among the s bands, which pull its lower mark down to −11.6 eV, and can pull its centre too, which comes out at −4.43 eV, so neither is given as a value.", "Within 1.5 eV of the Fermi level the density of states, per eV and atom and averaged over about 0.1 eV, is highest (1.69) at +1.30 eV. Within 1.5 eV of the Fermi level it is lowest (0.003) at −0.05 eV.", "The remaining notes are on the crystal's structure and ground state.", "The ground state's bands, in r²SCAN+rVV10, touch or overlap only slightly, and that functional can close a real gap."]}, "run_times": {"this_property": ["Our DFT code, r²SCAN+rVV10 single point with density of states (16 atoms, 5×5×5 k-mesh, 9×9×9 k-mesh for the density of states, spin-polarised): 2.8 min on 16 vCPUs (Intel Xeon)."]}}